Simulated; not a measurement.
{"formula": "Mg2SiO4", "space_group": "Imma", "property": "point defect", "of": {"defect": "Si on Mg's site", "site": ["Mg", "8g", 0.25, 0.6275, 0.25]}, "method": {"name": "HSE06 supercell at one k-point, with the atoms held where r²SCAN left them after a search in PBEsol, and corrected for its size", "program": "VASP 6.6.1, with our DFT code for the band gap and the permittivities, and pydefect 0.10.1 for the correction", "known_error": "This sort of defect wasn't checked systematically, but donors' levels deeper than 0.1 eV were 0.3 eV from measured ones on average, and anion vacancies' 0.5 eV."}, "notes": ["Only the nearest neighbours are listed, so longer bonds may be left out.", "The remaining notes are on the crystal's structure and ground state.", "The measured crystal that matches it was made under high pressure, and may be only metastable at normal pressure.", "A real form can lie above another if it is made at high pressure or temperature. DFT can also misrank two forms, as r²SCAN puts rutile above anatase, and hcp Co above bcc.", "The gap in r²SCAN is typically 20 to 30% too narrow, by our tests."], "caution": "Some of these results are doubtful; see the notes after them.", "values": {"host_band_gap_eV": 6.63, "stable_charges": [2, 0], "further_charges_may_be_stable": true, "transition_levels": [{"charges": "+2/0", "above_valence_band_eV": 4.66, "below_conduction_band_eV": 1.97}]}, "structure": {"cell": {"a": 5.7, "b": 11.439, "c": 8.248}, "sites": [["Mg", "4a", 0, 0, 0], ["Mg", "4e", 0, 0.25, 0.0289], ["Mg", "8g", 0.25, 0.6275, 0.25], ["Si", "8h", 0, 0.1198, 0.3831], ["O", "4e", 0, 0.25, 0.2828], ["O", "4e", 0, 0.25, 0.7826], ["O", "8h", 0, 0.0098, 0.2553], ["O", "16j", 0.239, 0.1227, 0.4926]], "relaxed_in": "r²SCAN", "starting_structure": "a measured one from the Crystallography Open Database"}, "ground_state": {"method": "r²SCAN", "program": "our DFT code", "energy_above_hull_meV_per_atom": 38, "magnetic_order": "none"}, "notes_on_the_results": {"notes": ["Charges from +2 to 0 were calculated, in a supercell of 112 atoms whose images lie 10.0 Å apart. There, at one mean-value k-point, away from Γ, VASP relaxed eleven defect structures with PBEsol, and then, with r²SCAN, the best at each charge that the defect held. A relaxation stops, often at its first step in the second functional, once it is predicted to gain under 4 meV more in the first or 8 meV in the second, and that gain is counted. One that runs out of steps may have up to 50 meV left. The size correction (after Kumagai and Oba) uses a static permittivity of 7.4 to 7.9 by axis. Of three sites it is on the one that is lowest at a charge of +2, by 0.65 and 1.15 eV in PBEsol. Its other charges were started only there, and on another site its levels may differ.", "VASP then ran HSE06 on three of the defect's structures and on the perfect cell, with the atoms held. Those are the states that were stable in r²SCAN or might become so, and the hybrid hasn't tested any other charge. The valence-band top is the perfect cell's highest level, moved by r²SCAN's step from its k-point to the true top, and the gap of 6.6 eV is HSE06's by our DFT code.", "As the Fermi level rises through the gap, the defect's charge goes from +2 to 0. (+2/0) lies 4.66 eV above the valence-band top and 1.97 eV below the conduction-band bottom. It takes more than one electron at once (negative U), and there the charge +1 lies 0.20 eV higher. No negative state was found to be stable in the gap.", "Counting from the valence-band top, the study from r²SCAN's energies, in the same gap, has (+2/0) at 4.71 eV.", "At a charge of +2, it has 6 O at 1.75 to 1.93 Å, where Mg had 6 O at 2.02 to 2.12 Å. At a charge of 0, it has 3 O at 1.76 to 2.29 Å, where Mg had 6 O at 2.02 to 2.12 Å (of which 3 O are now 2.33 to 2.67 Å away), and lies 0.3 Å off the site.", "No run was made at a negative charge, since the search stops where PBEsol shows no level of the defect's own for more electrons, so such a state isn't ruled out.", "HSE06 often makes so wide a gap too narrow, by a few tenths of an eV or, in the widest, by over 2 eV, so levels may lie further from one edge or both than is given, and one just inside the true gap may be missed.", "The remaining notes are on the crystal's structure and ground state.", "The crystal lies 38 meV per atom above another structure of this formula, a measured one (COD 9014297) in space group Pnma."]}, "run_times": {"this_property": ["Our DFT code, r²SCAN single point (28 atoms, 32 k-points): 9 s on 4 vCPUs (Intel Xeon 6975P-C).", "Our DFT code, HSE06 single point (28 atoms, 32 k-points): 71 s on 16 vCPUs (AMD EPYC).", "Our DFT code, r²SCAN single point with band energies (28 atoms, 75 k-points, bands at 4 k-points): 12 s on 4 vCPUs (Intel Xeon 6975P-C).", "Our DFT code, r²SCAN DFPT Γ-point phonons, permittivity and Born charges with their ground state (28 atoms, 32 k-points, further k-points of its own for the field's response): 82 s on 4 vCPUs (AMD EPYC 9R05).", "pydefect, finite-size charge corrections, 10 runs: 2 to 3 s each on 4 vCPUs (Intel Xeon), summing to 24 s.", "Its runs, timed or not, include those on the perfect crystal, and the semilocal search for the defect's structures."]}}